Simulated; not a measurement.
{"formula": "Ba3Al2As4", "space_group": "Pnma", "property": "lattice thermal conductivity", "of": {"temperature_K": 600}, "method": {"name": "the phonons' Boltzmann equation with three-phonon, four-phonon and isotope scattering, and wave-like tunnelling between branches, on forces from r²SCAN+rVV10", "program": "The DFT code, phono3py 4.13 and FourPhonon 1.3, with our own scripts for the force constants", "known_error": "In our test of r²SCAN near 300 K on 44 crystals that are bonded in three dimensions, it lay typically 13% above single crystals' measured values and 50% above polycrystals', and one in ten was off by a factor of 2."}, "notes": ["The crystal is taken as perfectly ordered, and any mixing of its elements on one kind of site, as in a solid solution, would usually lower the conductivity, and greatly if their masses differ widely.", "The conductivity is a mean over directions, for the perfect lattice as it is at 0 K, whether or not that survives to this temperature.", "The force constants were fitted to the forces in 40 randomly displaced supercells, with Born charges found by perturbation theory with r²SCAN.", "The strongest bonds set the cubic forces' share, which says little of a loosely held atom.", "The carriers' medians are weighted by the heat that each mode carries, and that of the free path needn't be the product of the other two. These medians follow whichever modes still carry the heat, so more scattering can raise them.", "Branches are counted from the lowest at each wavevector.", "The phonons' mesh has 175 wavevectors, and a listed mode's share of the heat is that of all its equivalent wavevectors together. The modes nearest Γ also stand for the longer waves that the mesh misses, so their shares, and those of the lowest frequencies, depend on the mesh.", "Tunnelling between branches is in the conductivity, and is left out of the shares of the heat and of the medians.", "An element's sites are numbered in the order in which the structure lists them.", "Wavevectors q are in the reciprocal axes of the conventional cell.", "The remaining notes are on the crystal's structure and ground state.", "The gap in r²SCAN+rVV10 is typically 20 to 30% too narrow, by our tests."], "values": {"conductivity_W_per_m_K": 0.68, "conductivity_by_axis_W_per_m_K": {"a": 0.61, "b": 0.76, "c": 0.68}, "isotopically_pure_conductivity_W_per_m_K": 0.68, "conductivity_in_100_nm_grains_W_per_m_K": 0.57, "conductivity_by_axis_within_one_100_nm_grain_W_per_m_K": {"a": 0.5, "b": 0.66, "c": 0.55}, "frequency_below_which_heat_is_carried_in_100_nm_grains_cm-1": {"50%": 32, "90%": 111}, "percent_of_heat_by_the_lowest_three_branches_in_100_nm_grains": 63, "lattice_thermal_diffusivity_mm2_per_s": 0.48, "isochoric_heat_capacity_MJ_per_m3_K": 1.41, "heat_carriers": {"median_free_path_nm": 19, "median_speed_km_per_s": 2.1, "median_lifetime_ps": 7.8, "percent_of_heat_capacity_that_carries_half_the_heat": 0.4}, "frequency_below_which_heat_is_carried_cm-1": {"50%": 29, "90%": 91}, "percent_of_heat_by_frequency_cm-1": {"0 to 20": 22, "20 to 40": 49, "40 to 60": 11, "60 to 80": 5, "80 to 100": 5, "100 to 120": 1, "120 to 140": 1, "140 to 160": 2, "160 to 180": 1, "over 180": 4}, "percent_of_heat_by_branch": {"1": 23, "2": 21, "3": 26, "4": 4, "5": 4, "6": 1, "7 to 108": 21}, "modes_that_carry_the_most_heat": [{"branch": 3, "at": "q = (0, 0, 1/5)", "equivalent_wavevectors": 2, "frequency_cm-1": 23, "speed_km_per_s": 4.1, "lifetime_ps": 21, "percent_of_heat": 5.5}, {"branch": 3, "at": "q = (1/7, 0, 0)", "equivalent_wavevectors": 2, "frequency_cm-1": 24, "speed_km_per_s": 3.7, "lifetime_ps": 22, "percent_of_heat": 5.5}, {"branch": 3, "at": "q = (0, 1/5, 0)", "equivalent_wavevectors": 2, "frequency_cm-1": 21, "speed_km_per_s": 3.5, "lifetime_ps": 20, "percent_of_heat": 3.9}, {"branch": 1, "at": "q = (0, 1/5, 1/5)", "equivalent_wavevectors": 4, "frequency_cm-1": 18, "speed_km_per_s": 2.1, "lifetime_ps": 26, "percent_of_heat": 3.4}, {"branch": 1, "at": "q = (1/7, 1/5, 0)", "equivalent_wavevectors": 4, "frequency_cm-1": 19, "speed_km_per_s": 2.1, "lifetime_ps": 26, "percent_of_heat": 3.2}, {"branch": 3, "at": "q = (1/7, 0, 1/5)", "equivalent_wavevectors": 4, "frequency_cm-1": 34, "speed_km_per_s": 3.8, "lifetime_ps": 7.4, "percent_of_heat": 3.1}, {"branch": 1, "at": "q = (1/7, 1/5, 1/5)", "equivalent_wavevectors": 8, "frequency_cm-1": 22, "speed_km_per_s": 2.0, "lifetime_ps": 14, "percent_of_heat": 3.0}, {"branch": 3, "at": "q = (0, 1/5, 1/5)", "equivalent_wavevectors": 4, "frequency_cm-1": 30, "speed_km_per_s": 3.4, "lifetime_ps": 8.6, "percent_of_heat": 2.8}], "heat_capacity_weighted_anharmonic_linewidth_percent_of_frequency": 3.9, "cubic_forces_at_classical_thermal_displacements_percent_of_harmonic": 29, "four_phonon_percent_of_heat_carrying_phonons_scattering": 9, "tunnelling_percent_of_conductivity": 26}, "structure": {"cell": {"a": 7.441, "b": 11.796, "c": 11.88}, "sites": [["Ba", "4c", 0.0934, 0.25, 0.2384], ["Ba", "8d", 0.0807, 0.076, 0.8622], ["Al", "8d", 0.0593, 0.1256, 0.5374], ["As", "4c", 0.3148, 0.25, 0.4721], ["As", "4c", 0.4075, 0.25, 0.8258], ["As", "8d", 0.158, 0.559, 0.6136]], "relaxed_in": "r²SCAN+rVV10", "starting_structure": "a calculated one from the Materials Project"}, "ground_state": {"method": "r²SCAN+rVV10", "program": "dft", "energy_above_hull_meV_per_atom": 0, "magnetic_order": "none"}, "notes_on_the_results": {"notes": ["The conductivity would be 7% higher without four-phonon scattering, and unchanged in the relaxation-time approximation.", "Our own correction for the longest sound waves, which phono3py's mesh samples poorly, gives 14% of the conductivity.", "The grains' walls are taken to scatter every phonon. The conductivity in grains includes 0.18 W/(m K) of tunnelling, which was calculated again with the walls' scattering added to the modes' widths. The values by axis within one grain include tunnelling.", "Tunnelling isn't calculated again for the mean values without four-phonon scattering and with one isotope of each element, but is held at 0.18 W/(m K).", "By the fitted force constants, the lowest optical mode at Γ is 42 cm⁻¹, moving the atoms mostly along b, with 87% of its kinetic energy on Ba (76% on Ba2 and 11% on Ba1) and 12% on As; and the lowest mode of the waves that double the cell, at q = (0, 0, 1/2), is 28 cm⁻¹, moving the atoms mostly along b, with 63% of its kinetic energy on Ba (49% on Ba2 and 14% on Ba1) and 31% on As (15% on As3). Under 40 cm⁻¹ the fit can be off by tens of cm⁻¹, and can hide a weak instability. A mode can be low because its atoms are heavy, so these shares needn't show which atom is held most loosely.", "A separate calculation of its harmonic spectrum, by frozen waves, found no imaginary mode at its own wavevectors.", "The remaining notes are on the crystal's structure and ground state.", "An estimate puts this formula's other structure higher. It rests on a stored DFT result in the DFT code's r²SCAN, shifted by a fit to the scale of the DFT code's r²SCAN+rVV10. Only the shift depends on a structure that a learned potential relaxed."]}, "run_times": {"this_property": ["Drawing of randomly displaced supercells: 2 s on 4 vCPUs (AMD EPYC).", "r²SCAN+rVV10 single point, 44 runs: from 20 s (144 atoms, 2 k-points) to 3.0 min (180 atoms, 2 k-points) on 16 vCPUs, summing to 50 min.", "r²SCAN DFPT permittivity and Born charges with their ground state (36 atoms, 24 k-points, further k-points of its own for the field's response): 2.1 min on 16 vCPUs (AMD EPYC).", "phono3py and FourPhonon, phonon Boltzmann transport with three-phonon scattering and randomly sampled four-phonon processes, after a fit of force constants to given forces (36 atoms, 175 three-phonon q-points): 4.2 min on 16 vCPUs (AMD EPYC).", "Together these used 15 vCPU-hours."]}}